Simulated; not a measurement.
{"formula": "SnBiP2", "space_group": "R-3m", "property": "orbital make-up of the electronic states", "method": {"name": "r²SCAN, with Löwdin's projections of the states", "program": "our DFT code", "known_error": "In our tests on 61 crystals, our DFT code and VASP agreed within 0.05 eV on a centre and 1 point on a share nine times in ten, but another choice of orbitals often changes a share by 10 to 60% of itself, and typically moves a centre by 0.1 eV, or by 0.3 for an early metal's d and 0.7 for a metal's p."}, "notes": ["Our DFT code projects the states on free atoms' orbitals, made orthogonal by Löwdin's method, and our own script averages over energy, so counts and shares are approximate.", "A shell's centre is the mean energy of the middle 80% of its filled states, over all its element's atoms, and its marks are the means around their 10% and 90% points. Its count includes its share of the bonds, so a formally empty shell has one too.", "Energies are from the Fermi level, and states are counted down to −17 eV. A shell may have gaps between its marks, so its centre is a mean and needn't be a level. Weight in a distant band can pull a mark far out, and the centre too.", "Densities of states are of both spins, and are converged to about 5%, except beside narrow peaks and in dips. Those at the Fermi level are averaged over about 0.1 eV, so beside a steep edge they take in its tail.", "The rest of the states lies in shells that aren't named, such as most elements' outer s, or in no orbital, as between the atoms.", "These states are calculated without spin–orbit coupling, which would split Bi 6p and Sn 5p."], "values": {"filled_shells": {"Sn 5s": {"electrons_per_atom": 1.5, "centre_eV": -6.98, "lower_mark_eV": -11.5, "upper_mark_eV": -1.5}, "Sn 5p": {"electrons_per_atom": 2.1, "centre_eV": null, "lower_mark_eV": null, "upper_mark_eV": -1.3}, "Bi 6s": {"electrons_per_atom": 1.9, "centre_eV": -10.83, "lower_mark_eV": -13.4, "upper_mark_eV": -4.1}, "Bi 6p": {"electrons_per_atom": 2.6, "centre_eV": -4.07, "lower_mark_eV": null, "upper_mark_eV": -1.1}, "P 3p": {"electrons_per_atom": 3.7, "centre_eV": -3.17, "lower_mark_eV": -7.4, "upper_mark_eV": -0.9}}, "states_at_the_fermi_level_per_eV_per_atom": 0.41, "mean_states_per_eV_per_atom_in_ranges_from_the_fermi_level": {"−1.5 to 0 eV": 0.42, "−0.3 to 0 eV": 0.36, "0 to 0.3 eV": 0.37, "0 to 1.5 eV": 0.33}, "shares_at_the_fermi_level_percent": {"P 3p": 48, "Bi 6p": 19, "Sn 5s": 14, "Sn 5p": 9, "Bi 6s": 3, "the rest": 7}, "states_at_the_fermi_level_per_eV_per_atom_of_its_element": {"Sn 5s": 0.23, "Sn 5p": 0.14, "Bi 6s": 0.047, "Bi 6p": 0.31, "P 3p": 0.39}}, "structure": {"cell": {"a": 4.01, "c": 19.765}, "sites": [["Sn", "3a", 0, 0, 0], ["Bi", "3b", 0, 0, 0.5], ["P", "6c", 0, 0, 0.255]], "relaxed_in": "r²SCAN", "starting_structure": "a calculated one from the Alexandria database"}, "ground_state": {"method": "r²SCAN", "program": "our DFT code", "energy_above_hull_meV_per_atom": 111, "magnetic_order": "none"}, "notes_on_the_results": {"notes": ["Part of Sn 5p lies far down, among the s bands, which pull its lower mark down to −11.5 eV, and can pull its centre too, which comes out at −4.82 eV, so neither is given as a value.", "Part of Bi 6p lies far down, among the s bands, which pull its lower mark down to −10.4 eV, so that isn't given as a value.", "Within 1.5 eV of the Fermi level the density of states, per eV and atom and averaged over about 0.1 eV, is highest (0.60) at the upper end of that range. Within 1.5 eV of the Fermi level it is lowest (0.16) at +0.80 eV.", "The remaining notes are on the crystal's structure and ground state.", "Spin–orbit coupling takes the ground state's density of states at the Fermi level from 0.41 to 0.52 per eV per atom."]}, "run_times": {"this_property": ["Our DFT code, r²SCAN single point with density of states (4 atoms, 10×10×10 k-mesh, 19×19×19 k-mesh for the density of states): 6 s on 16 vCPUs (AMD EPYC)."]}}